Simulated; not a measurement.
{"step": "SiBrCl3* → SiCl3* + Br*", "face": "ZrSi₂(021)", "about": "Part of a network of reactions for the thermal atomic layer deposition of ZrSi2 on itself. The slab was cut from the crystal at rev-vdW-DF2's lattice (a = 3.698, b = 14.789, c = 3.674 Å), and is 8.9 Å thick, with its lowest 56% of atoms held and Si outermost. In rev-vdW-DF2 it had the lowest surface energy, by only 2.8%, of 36 endings of 9 low-index faces that aren't polar, each in its smallest cell, at chemical potentials midway between those of the film's equilibria with its two neighbouring solids. In rev-vdW-DF2's tests of this slab with Cl, CO and an adatom, a finer k-mesh than the energies' moved an energy of adsorption by up to 0.02 eV (1.3%), a wider cell (where the site was the same) by 0.03 eV (2.3%), and more held layers by 0.10 eV (7.1%), where the percentages are of those energies' mean size. By rev-vdW-DF2's static energies this ending would take up more Si even at the film's Si-poor limit, so a lone fragment here binds to a face that would probably be partly covered.", "method": "Plane-wave PAW DFT in our DFT code. rev-vdW-DF2 made the structures and vibrations, from starts that learned potentials proposed, and r²SCAN+rVV10, optB88-vdW and RPBE are single points on those structures. optB88-vdW is close kin to rev-vdW-DF2, so their agreement shows little, and RPBE has no dispersion, so it binds large fragments too weakly. A star marks what is adsorbed. Each fragment is alone in its cell on a clean face, where a film that grows is crowded and rough. Energies are electronic, with no zero-point energy unless they say so. The slab is Zr18Si36, with its lowest 30 atoms held, in a cell of 0.92 nm² by 27.5 Å, with a dipole correction. Its k-mesh is 2×2 shifted for structures and 3×3 for energies, which are extrapolated from a Gaussian smearing of 0.2 eV. Each energy had a search for lower electronic states. rev-vdW-DF2's also tested for a magnet, and the other methods have spin only where it found one. Wavenumbers are with the slab held still, so by the reduced mass the stretch of a bond to one of its atoms is too low, by up to about half where that atom is much the lighter. Reactants and products are each at their lowest found, and apart, from runs that aren't among those timed here. For a metal complex that any cycle doses, a whole silane, H2, O2, O3 and N2O, that is only among the forms in which it lands from the gas. Free molecules and solids were relaxed in rev-vdW-DF2 too, in cells and meshes of their own, and each method has one cutoff for them and the slab. Atoms count as bonded within 1.22 times the sum of their covalent radii plus 0.1 Å, and hollows of different stacking aren't told apart.", "search": "The learned potential PET-MAD began 18 scans and 40 guesses with the bonds half made, and refined the lowest, which it also tried at 24 other places. Another learned potential climbed from 32 copies of the lowest tops. DFT tried 1 of the lowest paths, and a lower one may exist. Moves between sites and conformers are taken to be faster than the step. One calculator jumped between all these structures, which is the likely cause of any warning on its trajectory's energy.", "known_errors": ["Against 15 barriers of small molecules on Ru, Rh, Ir and NiAl, derived from measurements (three are those of functionals that match molecular beams, one of them RPBE), the mean absolute error was 0.41 eV (46% of the mean size) in rev-vdW-DF2, 0.50 (55%) in r²SCAN+rVV10, 0.35 (39%) in optB88-vdW and 0.16 (18%) in RPBE. On average rev-vdW-DF2 put the 7 from the gas 0.56 eV (77%) too low, the 5 splittings on the surface 0.29 eV (31%) too low and the 3 recombinations 0.28 eV (22%) too high. In rev-vdW-DF2, 29 differences between them of over 0.2 eV (0.87 on average) were 58% off, and 86% had the right sign. So rev-vdW-DF2 missed our pass mark (0.2 eV and 25%, with differences under 50% off and 85% right in sign). RPBE met it. Trends between faces are barely tested. No measured case had a halogen, a precursor or a large ligand, or was on Mo or a silicide.", "A random 162 steps were searched again on PET-MAD alone, about three times as hard and from another seed. In rev-vdW-DF2 its top was over 0.1 eV lower (about 14% of a typical barrier) in 24, and that much higher in 11. Only 10 of the lower ones were converged saddles that lead to the products, and those were at most 0.5 eV lower.", "As a test of the program alone, VASP made r²SCAN+rVV10 single points on the same structures for 1099 steps of smaller fragments without spin. Its barriers differed from our DFT code's by a mean 0.004 eV (0.6% of their mean size), and by at most 0.03."], "outcome": "The top is a saddle that was converged on DFT's forces, with a negative curvature along its mode. DFT relaxations from its two sides gave the structures before and after it. Those could stop at 0.05 eV/Å, so either may be a shelf and no true minimum. It's the highest point of a path of several stages, not all of which DFT followed. The reactants are still whole on both sides of this saddle, so it only changes how they're bound. ", "top_above_the_reactants_eV": {"rev-vdW-DF2": 0.22, "r²SCAN+rVV10": 0.29, "optB88-vdW": 0.25, "RPBE": 0.62, "range": "0.40 eV, 116% of their mean size (0.07 eV without RPBE)"}, "top_above_the_free_molecule_eV": {"rev-vdW-DF2": -0.18, "r²SCAN+rVV10": -0.12, "optB88-vdW": -0.26, "RPBE": 0.87, "range": "1.13 eV, 316% of their mean size (0.14 eV without RPBE)", "signs": "differ, but only by RPBE's"}, "reaction_energy_eV": {"rev-vdW-DF2": -1.82, "r²SCAN+rVV10": -1.93, "optB88-vdW": -1.74, "RPBE": -1.25, "range": "0.68 eV, 40% of their mean size (0.19 eV without RPBE)", "signs": "agree"}, "rates": {"about": "By transition-state theory, at kT/h over the highest in free energy of the top and the two sides, with no tunnelling, diffusion or count of equivalent paths. Where two fragments meet, a constant is per site, and is to be multiplied by both coverages. The adsorbate's atoms vibrate harmonically on a rigid slab, with imaginary modes and those under 50 cm⁻¹ raised to that, which understates the entropy of what is loosely bound.", "°C": [200, 300, 400], "forward": {"rev-vdW-DF2_zero_point_change_to_the_top_eV": -0.02, "rev-vdW-DF2_prefactor_over_the_top_at_300_°C_per_s": "1.8e+12", "log10_rate_constant_per_s": {"rev-vdW-DF2": [10.1, 10.5, 10.8], "r²SCAN+rVV10": [9.3, 9.8, 10.2], "optB88-vdW": [9.7, 10.2, 10.5], "RPBE": [5.8, 7.0, 7.8], "range": [4.3, 3.5, 3.0], "range_without_RPBE": [0.8, 0.7, 0.6]}}, "backward": {"rev-vdW-DF2_zero_point_change_to_the_top_eV": 0.0, "rev-vdW-DF2_prefactor_over_the_top_at_300_°C_per_s": "2.6e+12", "log10_rate_constant_per_s": {"rev-vdW-DF2": [-9.3, -5.5, -2.8], "r²SCAN+rVV10": [-11.2, -7.1, -4.2], "optB88-vdW": [-8.8, -5.1, -2.5], "RPBE": [-7.4, -4.0, -1.5], "range": [3.8, 3.1, 2.7], "range_without_RPBE": [2.4, 2.0, 1.7]}}, "from_the_gas": {"about": "Of an ideal gas that is trapped at every collision, and then either leaves or takes this step, on 15 sites a nm².", "collisions_per_site_and_s_at_10_Pa": [5500.0, 5000.0, 4600.0], "log10_chance_per_collision": {"rev-vdW-DF2": [-2.8, -2.9, -3.0], "r²SCAN+rVV10": [-3.4, -3.5, -3.4], "optB88-vdW": [-2.0, -2.3, -2.4], "RPBE": [-14.0, -12.2, -10.9], "range": [12.0, 9.9, 8.5], "range_without_RPBE": [1.4, 1.2, 1.0]}}}, "in_rev-vdW-DF2": {"apart": {"SiBrCl3*": "no bond to the slab", "Br*": "Br to 1 Si and 1 Zr", "SiCl3*": "Si to 1 Si; Cl to 1 Zr"}, "along_the_path": {"before": {"eV_against_the_top_on_the_structures_mesh": -0.2, "parting_Si2–Br5_Å": 2.22, "bonded": "no bond to the slab"}, "top": {"eV_against_the_top_on_the_structures_mesh": 0.0, "parting_Si2–Br5_Å": 2.31, "bonded": "Br to 1 Zr"}, "after": {"eV_against_the_top_on_the_structures_mesh": -0.87, "parting_Si2–Br5_Å": 2.43, "bonded": "Cl to 1 Zr (×2); Si to 1 Si; Br to 1 Zr"}}, "at_the_top": {"bonds_to_the_slab_Å": {"Br5–Zr(s)": [3.1]}, "own_bonds_Å": {"Cl1–Si2": 2.08, "Si2–Cl3": 2.06, "Si2–Cl4": 2.05, "Si2–Br5": 2.31}, "bader_charge_e": -0.19, "bader_charges_e": {"Cl1": -0.74, "Si2": 2.59, "Cl3": -0.71, "Cl4": -0.73, "Br5": -0.6}, "work_function_eV": {"clean": 4.95, "with_it": 4.88}, "d_band_centre_of_the_bonded_atoms_when_clean_eV": 1.29, "largest_move_of_a_slab_atom_Å": 0.13, "wavenumbers_cm-1": "83i 20 27 39 59 63 111 119 141 163 194 283 457 517 554", "structure_Å": "Cl1 0.00 0.00 2.28; Si2 1.59 -1.28 2.68; Cl3 1.95 -0.90 4.67; Cl4 1.12 -3.28 2.60; Br5 3.67 -0.77 1.85; Zr(s) 4.10 -1.16 -1.20"}}, "notes": ["SiBrCl3* is taken as it lands from the gas, with no full bond from its Si to the slab. A form with one may be much lower, and may be the one in which it lands on another face.", "In RPBE the reactant lies above the free molecule at this structure, so that method's rates here mean little."], "run_times": ["a search for a fragment's poses with the learned potential PET-MAD (59 atoms): 334 s on 16 vCPUs (AMD EPYC).", "a search for a step's saddles with the learned potential PET-MAD (59 atoms): 604 s on 16 vCPUs (AMD EPYC).", "rev-vdW-DF2 search for a saddle and its ends in our DFT code, with the learned potential PET-MAD choosing the steps (59 atoms): 1,537 s on 16 vCPUs (AMD EPYC).", "rev-vdW-DF2 relaxation of a slab in our DFT code (54 atoms): 18 s on 16 vCPUs (AMD EPYC).", "rev-vdW-DF2 single point on a slab in our DFT code, with a search for lower electronic states, 3 runs (54 to 59 atoms): 10 to 330 s each on 16 vCPUs (AMD EPYC, Intel Xeon).", "r²SCAN+rVV10 single point on a slab in our DFT code, with a search for lower electronic states, 2 runs (54 to 59 atoms): 124 to 227 s each on 16 vCPUs (Intel Xeon).", "optB88-vdW single point on a slab in our DFT code, with a search for lower electronic states, 2 runs (54 to 59 atoms): 75 to 83 s each on 16 vCPUs (Intel Xeon).", "RPBE single point on a slab in our DFT code, with a search for lower electronic states, 2 runs (54 to 59 atoms): 24 to 42 s each on 16 vCPUs (AMD EPYC, Intel Xeon).", "searches for saddles and their ends with a learned potential, and not DFT (59 atoms): 13 s on one shared H100.", "rev-vdW-DF2 force constants of an adsorbate by finite differences in our DFT code (59 atoms): 216 s on 16 vCPUs (AMD EPYC)."]}